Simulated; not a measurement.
{"formula": "AlSbO4", "space_group": "I4_1md", "property": "refractive index and optical absorption", "method": {"name": "r²SCAN by independent particles, moved to HSE06's gap, without excitons, local fields, phonons or spin–orbit coupling", "program": "dft", "known_error": "In our tests on 54 crystals with direct gaps over 1.2 eV, it missed the refractive index measured below the gap by 3% on average, while Abbe numbers were about a quarter too high, and absorption near the edge was often only half the measured."}, "notes": ["If p, d or f levels of Sb form a band edge, spin–orbit coupling mixes them, which can brighten a weak or forbidden transition, though not one that parity forbids, and can shrink the spread between polarisations.", "The onsets share the error of HSE06's gap. In our tests on 31 oxides and halides of Zn, Cd, Ga, In, Ge, Sn or Sb, HSE06's gap was nearly always narrower than the measured one, by 0.55 eV on average.", "The remaining notes are on the crystal's structure and ground state.", "The gap in r²SCAN is typically 20 to 30% too narrow, by our tests."], "structure": {"cell": {"a": 6.418, "c": 5.952}, "sites": [["Al", "4a", 0, 0, 0], ["Sb", "4a", 0, 0, 0.4858], ["O", "8b", 0, 0.1903, 0.75], ["O", "8b", 0, 0.1986, 0.2375]], "relaxed_in": "r²SCAN", "starting_structure": "a calculated one from the Open Quantum Materials Database"}, "values": {"refractive_index_at_long_wavelengths": 1.86, "electronic_permittivity": 3.46, "refractive_index_at_589_nm": 1.89, "refractive_index_at_589_nm_by_polarisation": {"across c": 1.86, "along c": 1.94}, "birefringence_at_long_wavelengths": 0.088, "birefringence_at_589_nm": 0.088, "abbe_number": 48, "onset_of_direct_absorption_at_1_per_μm_eV": 4.21, "onset_above_band_gap_eV": 0.75, "onset_of_direct_absorption_at_10_per_μm_eV": 5.74, "direct_absorption_at_589_nm_per_μm": 0, "efficiency_of_an_ideal_solar_cell_0.5_μm_thick_by_direct_absorption_percent": 0.0}, "ground_state": {"method": "r²SCAN", "program": "dft", "energy_above_hull_meV_per_atom": 0, "magnetic_order": "none"}, "notes_on_the_results": {"notes": ["Every transition is moved up by 1.10 eV, which makes the least direct gap 3.46 eV, as in HSE06. That is also its band gap.", "The transition across r²SCAN's least direct gap, at Γ, is forbidden or nearly so: its Kane energy 2|p|²/m is under 0.01 eV. The first transition at that point whose mean Kane energy is 1 eV or more lies 0.69 eV higher.", "Direct absorption that is under 1 per μm, but can still matter in a thick piece, begins at the least direct gap of 3.46 eV.", "Some polarisation reaches 1 per μm at 4.17 eV, and at 5.20 eV all of them do, a spread of 1.03 eV. By axis, it is first reached at 4.17 eV across c and 5.20 eV along c.", "Up to 10 eV, the mean ε₂, smoothed, has peaks of 1.7 at 7.9 eV and 2.3 at 8.8 eV."]}, "run_times": {"this_property": ["HSE06 single point (12 atoms, 5×5×5 k-mesh): 14 s on 16 vCPUs (AMD EPYC).", "r²SCAN single point with independent-particle optics, 2 runs (12 atoms, 5×5×5 k-mesh): 9 s (1 k-point for the optics, 17 empty bands) and 56 s (31 empty bands) on 4 vCPUs (AMD EPYC).", "Together these used 8.1 vCPU-minutes."]}}